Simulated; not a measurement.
{"formula": "Sc6Fe2Ir", "space_group": "Immm", "property": "altermagnetism and spin splitting", "method": {"name": "r²SCAN", "program": "dft", "known_error": "Its classing of a given order agreed with a second analysis for all 137 antiferromagnets in our tests, so it is as sure as the calculated order and structure."}, "notes": ["The values leave out spin–orbit coupling.", "The remaining notes are on the crystal's structure and ground state.", "r²SCAN puts the magnetic metals Cr, Fe and Co too low in energy beside many of their compounds, so one that has been made can seem unstable, most of all where that element is among its competing phases.", "r²SCAN can give a metal moments that are too large, or that the real one lacks, and can choose the wrong order."], "caution": "The crystal's structure or ground state is in some doubt; see the notes after the results.", "structure": {"cell": {"a": 8.716, "b": 8.734, "c": 9.147}, "sites": [["Sc", "8l", 0, 0.1752, 0.2089], ["Sc", "8m", 0.324, 0, 0.2594], ["Sc", "8n", 0.3089, 0.2631, 0], ["Fe", "4e", 0.1321, 0, 0], ["Fe", "4g", 0, 0.3788, 0], ["Ir", "2b", 0, 0.5, 0.5], ["Ir", "2c", 0.5, 0.5, 0]], "relaxed_in": "r²SCAN", "starting_structure": "a calculated one from the Alexandria database"}, "values": {"is_altermagnet": false, "largest_spin_moment_within_a_sphere_μB": 2.24}, "ground_state": {"method": "r²SCAN", "program": "dft", "energy_above_hull_meV_per_atom": 99, "magnetic_order": "antiferromagnetic"}, "notes_on_the_results": {"notes": ["In the calculated order, spins are parallel out to 5.55 Å, and opposed in half of the Fe1–Fe2 pairs at 5.69 Å and in all of the Fe1–Fe1 pairs at 6.41 Å. An element's sites are numbered as they come in the structure. The real crystal's pattern can be another.", "It isn't an altermagnet, since a translation takes one spin's atoms to the other's, which makes the two spins' bands the same at every k-point. None of the orders that were searched is one.", "The remaining notes are on the crystal's structure and ground state.", "In its magnetic order, a distortion strains the crystal by up to 0.6% and shifts atoms by up to 0.03 Å, which is averaged out in the structure that is given."]}}